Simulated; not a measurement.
{"formula": "S", "space_group": "R-3", "property": "sound speeds, the Debye temperature, and rough estimates of the thermal conductivity", "method": {"name": "Christoffel's equation for sound, starting from the crystal as relaxed in LDA", "program": "dft", "run_in": "LDA", "by_quantity": ["Debye temperature, longitudinal speed of sound, transverse speed of sound: LDA, from the elastic constants"], "in_general": "The elastic constants, from strained cells in the ground state's own method, give the speeds and the Debye temperature. Cahill's model gives the conductivity of a glass, and Slack's formula a rough one for the crystal, with no scattering calculated and the anharmonicity guessed from Poisson's ratio. In our test on 51 measured crystals, with r²SCAN's elastic constants, Slack's was typically off by a factor of 2.6, either way. The ground state's own program gives the stresses. Our own scripts fit the elastic constants to them, and apply the published formulas."}, "caution": "Some of these results are doubtful; see the notes after them.", "structure": {"cell": {"a": 10.215, "c": 4.036}, "sites": [["S", "18f", 0.0437, 0.2005, 0.1119]], "relaxed_in": "LDA", "starting_structure": "a measured one from the Crystallography Open Database"}, "values": {"longitudinal_sound_speed_of_a_polycrystal_in_km/s": 3.84, "shear_sound_speed_of_a_polycrystal_in_km/s": 2.31, "Debye_mean_of_the_sound_speeds_in_km/s": 2.44, "highest_sound_speed_in_any_direction_in_km/s": 4.75, "lowest_sound_speed_in_any_direction_in_km/s": 1.83, "acoustic_impedance_of_a_polycrystal_in_MRayl": 10.1, "Debye_temperature_from_the_elastic_constants_in_K": 266, "least_lattice_thermal_conductivity_at_300_K_by_Cahill's_model_in_W/(m_K)": 0.6, "lattice_thermal_conductivity_at_300_K_by_Slack's_formula_in_W/(m_K)": 2.9}, "notes_on_the_results": {"notes": ["Sound, from the elastic constants by the DFT code's LDA: in a polycrystal 3.84 km/s lengthwise and 2.31 in shear, from a bulk modulus of 20.1 GPa, a shear modulus of 14.0 GPa and a density of 2.63 g/cm³. Its acoustic impedance is 10.1 MRayl.", "The three waves' speeds in km/s are 4.66, 3.03 and 1.97 along a; 2.78, 2.10 and 2.10 along c. Over all directions they range from 1.83 to 4.75.", "Debye temperature: 266 K, from a mean speed of 2.44 km/s, which is over the single crystal's directions and weights the slowest waves most.", "Cahill's model gives 0.60 W/(m K) at 300 K for the conductivity that its lattice would have as a glass, which is roughly the least that it could have.", "Slack's formula gives 2.9 W/(m K) at 300 K, for 6 atoms in the primitive cell and a Grüneisen parameter of 1.36, which is only guessed from Poisson's ratio, 0.22. No scattering of phonons was calculated.", "Its strongest bonds join up in one direction at most, so the forces between its chains, molecules, ions or lone atoms set most of its speeds. Vibrations, which are left out, would soften those forces. Cahill's model counts every atom, and so can be too high for a crystal of stiff molecules. LDA has no long-range dispersion forces, so any speed that rests on contacts between neutral layers, chains or molecules is unsure."], "on_the_method": {"caveats": ["Its strongest bonds join up in one direction at most, so the forces between its chains, molecules, ions or lone atoms set most of its speeds. Vibrations, which are left out, would soften those forces. Cahill's model counts every atom, and so can be too high for a crystal of stiff molecules. LDA has no long-range dispersion forces, so any speed that rests on contacts between neutral layers, chains or molecules is unsure."]}}, "run_times": {"this_calculation": ["LDA relaxation in a fixed cell for the elastic constants, 4 runs (6 atoms, 175 k-points): from 11 s (5 steps) to 12 s (6 steps) on 4 vCPUs (Intel Xeon), summing to 47 s."]}}